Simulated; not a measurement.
{"formula": "Ca2MnO3", "space_group": "Immm", "property": "lattice thermal conductivity", "of": {"temperature_K": 300}, "method": {"name": "the phonons' Boltzmann equation with three-phonon, four-phonon and isotope scattering but none by spins, and wave-like tunnelling between branches, on forces from r²SCAN+U", "program": "The DFT code, phono3py 4.13 and FourPhonon 1.3, with our own scripts for the force constants", "known_error": "In our tests near 300 K, some in PBEsol, crystals that were too anharmonic for this method or had imaginary modes came out at 0.3 to 4 times the measured value."}, "notes": ["The crystal is taken as perfectly ordered, and any mixing of its elements on one kind of site, as in a solid solution, would usually lower the conductivity, and greatly if their masses differ widely.", "An element's sites are numbered in the order in which the structure lists them.", "Wavevectors q are in the reciprocal axes of the conventional cell.", "The remaining notes are on the crystal's structure and ground state.", "In our tests on oxides of divalent Mn or Ni, the gap in r²SCAN with a U was mostly too narrow, by up to 1.8 eV.", "r²SCAN+U can choose the wrong magnetic order, or give one to a crystal that really has none."], "caution": "Some of these results are doubtful; see the notes after them.", "structure": {"cell": {"a": 3.298, "b": 4.71, "c": 9.873}, "sites": [["Ca", "4i", 0, 0, 0.3349], ["Mn", "2a", 0, 0, 0], ["O", "2d", 0.5, 0, 0.5], ["O", "4j", 0.5, 0, 0.1582]], "relaxed_in": "r²SCAN+U (U = 1.7 eV on Mn)", "starting_structure": "a calculated one from the Alexandria database"}, "values": {"conductivity_W_per_m_K": null}, "ground_state": {"method": "r²SCAN+U", "program": "dft", "energy_above_hull_meV_per_atom": 21, "magnetic_order": "antiferromagnetic"}, "notes_on_the_results": {"notes": ["The conductivity isn't settled, since at 300 K the calculated widths of its phonons are on average 8.9% of their frequencies, and we trust this perturbation theory only up to 8%. Without four-phonon scattering, whose calculated rates are unsure once they are so high, the mean width would be 4.4%. The fitted force constants give no imaginary phonon.", "The solution itself came to 3.82 W/(m K), as a mean over directions. That and the figures below may be far off, and count as no values. In our tests, crystals that were too anharmonic mostly came out at 0.4 to 0.9 times their measured conductivities, but CuI at 4 times. The force constants were fitted to the forces in 76 randomly displaced supercells, with Born charges found by perturbation theory with PBEsol+U, on the crystal as relaxed in that, with a U of 3.9 eV on Mn.", "By direction, the solution came to 4.24 W/(m K) along a, 4.51 along b and 2.70 along c.", "The forces are those of the antiferromagnetic state that was calculated, at 0 K. Its spins then have less symmetry than the crystal, so the fit averages the force constants over their domains, and misses the harmonic forces by 0.7%. Heat that the spins carry is left out, and so is their scattering of phonons. That scattering would lower the lattice's part, above all where the spins are disordered. In our test at 300 K, MnF₂, MnO and MnTe, and NiO and Fe₂O₃ with a U, came out at 0.7 to 1.4 times their measured conductivities, but Cr₂O₃ at 3.4 times.", "The heat capacity is 2.74 MJ/(m³ K). In displacements as large as classical thermal motion's, the cubic forces are 16% of the harmonic ones. The strongest bonds set that figure, which says little of a loosely held atom. Over all the modes, most of which carry little heat, the phonons' widths are on average 8.9% of their frequencies, and would be 4.4% without four-phonon scattering. Four-phonon collisions make 25% of the scattering of those that carry the heat.", "Half of the heat is carried by phonons below 104 cm⁻¹, and nine tenths below 330, in a spectrum that reaches 560. Half is carried by free paths of over 6.3 nm, in modes that hold 1.3% of the heat capacity. Half is carried by phonons that are faster than 3.7 km/s, and half by those that live longer than 2.0 ps. These medians follow whichever modes still carry the heat, so more scattering can raise them.", "By frequency, in steps of 50 cm⁻¹ from zero, the shares of the heat are 28, 21, 8, 9, 12, 7, 9, 2 and 2%, with 3% above 450. By branch, counted from the lowest at each wavevector, the first 6 carry 14, 31, 10, 3, 5 and 5%, and the other 12 together 31%.", "These are the 8 modes with the largest shares of the heat on this mesh of 2,210 wavevectors, each with its number of equivalent wavevectors, its frequency, speed and lifetime, and their joint share: branch 2 at q = (0, 1/13, 0), ×2, 24 cm⁻¹, 4.4 km/s, 150 ps, 6.6%; branch 1 at q = (0, 1/13, 0), ×2, 24 cm⁻¹, 4.3 km/s, 130 ps, 5.6%; branch 2 at q = (1/17, 1/13, 1/5), ×8, 47 cm⁻¹, 4.3 km/s, 22 ps, 3.4%; branch 3 at q = (1/17, 0, 0), ×2, 46 cm⁻¹, 7.6 km/s, 22 ps, 3.3%; branch 2 at q = (1/17, 2/13, 1/5), ×8, 62 cm⁻¹, 4.3 km/s, 15 ps, 1.9%; branch 2 at q = (1/17, 0, 1/5), ×4, 40 cm⁻¹, 4.3 km/s, 19 ps, 1.7%; branch 3 at q = (0, 0, 1/5), ×2, 52 cm⁻¹, 7.6 km/s, 8.4 ps, 1.5%; branch 2 at q = (0, 2/13, 0), ×2, 47 cm⁻¹, 4.2 km/s, 40 ps, 1.3%. The modes nearest Γ also stand for the longer waves that the mesh misses, so their shares, and those of the lowest frequencies, depend on the mesh. The four-phonon rates are sampled at random, so the lifetime and share of a mode that is scattered mostly that way can be far off.", "It would be 50% higher without four-phonon scattering, 1% higher with one isotope of each element, and the same by relaxation times, which treat every collision as resisting the flow. Tunnelling between modes gives 12% of it, or 0.47 W/(m K), which is left out of the shares of the heat above. Our own correction for the longest sound waves, which phono3py's mesh samples poorly, gives 9% of the conductivity. In grains of 100 nm, whose walls scatter every phonon, it is 2.96 W/(m K), or 77% as much. That includes 0.47 W/(m K) of tunnelling, which was calculated again with the walls' scattering added to the modes' widths. Of the heat in those grains, tunnelling aside, half is carried below 185 cm⁻¹ and nine tenths below 349, and the lowest three branches carry 42%. With tunnelling, the conductivity within such a grain is 3.64 W/(m K) along a, 2.94 along b and 2.30 along c. Tunnelling isn't calculated again for the mean values without four-phonon scattering and with one isotope of each element, but is held at 0.47 W/(m K).", "By the fitted force constants, the lowest optical mode at Γ is 93 cm⁻¹, moving the atoms mostly along b, with 51% of its kinetic energy on Mn and 46% on O (41% on O1); and the lowest mode of the waves that double the cell, at q = (1/2, 0, 1/2), is 85 cm⁻¹, moving the atoms mostly along b, with 80% of its kinetic energy on Mn and 20% on O (20% on O1). A mode can be low because its atoms are heavy, so these shares needn't show which atom is held most loosely.", "At 300 K its phonons are strongly damped. Heat then also shifts their frequencies, which is left out, and can change the value by a third or more.", "A separate calculation of its harmonic spectrum, by frozen waves, found no imaginary mode at its own wavevectors."]}, "run_times": {"this_property": ["Drawing of randomly displaced supercells: 1 s on 4 vCPUs (AMD EPYC).", "r²SCAN+U single point, 76 runs (spin-polarised): from 12 s (36 atoms, 12 k-points) to 58 s (60 atoms, 12 k-points) on 16 vCPUs, summing to 29 min.", "r²SCAN+U single point, 4 runs (36 atoms, 6 k-points, spin-polarised): 11 to 12 s each on 4 vCPUs (AMD EPYC), summing to 45 s.", "PBEsol+U single point, 2 runs (12 atoms, spin-polarised): 5 s (63 k-points) and 11 s (256 k-points) on 4 vCPUs (AMD EPYC).", "PBEsol+U relaxation (12 atoms, 63 k-points, spin-polarised, 5 steps): 9 s on 16 vCPUs (AMD EPYC).", "PBEsol+U single point with band energies, 3 runs (12 atoms, 256 k-points, spin-polarised): from 9 s (bands at 36 k-points) to 17 s (bands at 136 k-points) on 16 vCPUs (Intel Xeon), summing to 36 s.", "PBEsol+U DFPT permittivity and Born charges with their ground state (12 atoms, 63 k-points, further k-points of its own for the field's response, spin-polarised): 23 s on 16 vCPUs (Intel Xeon).", "phono3py and FourPhonon, phonon Boltzmann transport with three-phonon scattering and randomly sampled four-phonon processes, after a fit of force constants to given forces (6 atoms, 2,210 three-phonon q-points): 8.9 min on 16 vCPUs (Intel Xeon).", "Together these used 10 vCPU-hours."]}}